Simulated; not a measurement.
{"property": "core-level binding energies and their shifts (XPS)", "surface": "bare α-Al₂O₃(0001)", "species": "SiMe2(NMe2)2 (bis(dimethylamino)dimethylsilane), after a reaction on the surface. It is split into C4H12NSi (bonded to the surface's Al and O) and C2H6N (bonded to the surface's Al). Within the adsorbate 1 Si–N bond opened. Within the slab 1 Al–O bond opened.", "series": ["Core levels of the products of the adsorption of SiMe2(NMe2)2 on bare oxides, changing the oxide", "Core levels of the products of the adsorption of SiMe2(NMe2)2 on α-Al₂O₃(0001), changing how the surface is ended"], "slab": "The slab was cut from the bulk crystal, with 4 Al–O₃–Al layers, of which the lowest is held. Its back is bare and relaxed. Here its cell has 56 Al, 84 O, Si, 6 C, 18 H and 2 N in all, on 1.37 nm², which makes 0.73 of the added species per nm².", "definition": "A binding energy is the energy that takes one electron out of that atom's core shell, with the other electrons relaxed and the nuclei held, as in the main line of an X-ray photoelectron spectrum (XPS). It counts from the clean face's vacuum level, with the substrate's own lines held where they are on the clean face, as spectra are aligned in practice. A measured spectrum counts from the sample's Fermi level, and so lies several eV lower, so it's the distances between the lines here, the substrate's included, that compare with one. A shift is this line less the other, so that a positive one is a higher binding energy. Its initial-state part is the change in the depth of the shell's Kohn–Sham level without a hole, and its final-state part is the rest, which is negative where the hole is better screened. Satellites, multiplets and vibrations are left out.", "method": "Plane-wave PAW DFT in VASP 6.6.1, in r²SCAN, HSE06 and PBEsol, all on that one structure, with a cutoff of 450 eV, real-space projectors, Gaussian smearing of 0.05 eV, the Γ point, and the Coulomb kernel cut off across the vacuum. The PAW files are Al_GW, O, Si_GW, C, H and N_GW. Each energy is the difference of two self-consistent total energies, with and without the hole (ΔSCF). The hole is spherical and has no spin, and the rest of the core is frozen. The runs have no spin. The electron leaves the slab. Our own classical correction turns the thin slab, with a hole in every cell, into a thick solid with one hole. It treats the hole as a charge in a layered dielectric (after Komsa and Pasquarello, Phys. Rev. Lett. 110, 095505, 2013), whose permittivity is the slab's own answer to a field in r²SCAN. With a hole the bands' fillings are held, with few or no empty bands, so VASP's warnings of too few bands and of their order are expected. The energy is minimised until a step gains under 3 meV, or for at most 16 steps (twice, if those still gain over 30), in PBEsol from the ground state's orbitals, and then in each other functional from the last one's. That aims at the state which grows out of the ground state, though where the hole pulls an empty level down, electrons can drift into it. Charges are Bader's, from critic2, and count the hole's own. They're only a rough guide to a shift, since a hole makes its atom's basin swell, and the border between two atoms of one element moves easily. So a species' gain of Bader electrons overstates what the hole draws from the slab, most of all where its atom is bonded to the surface. A bond here is a distance within about 0.4 Å of the sum of two covalent radii. For H that is 0.3 Å, so a line's fragment may be named without an H that bridges to the surface.", "scale": "The calculation gives only differences, so each functional is made to match one measured line of each element, which no shift depends on: Si 2p3/2 at 107.1 eV in SiH4 gas (our estimate from the 107.3 eV that Ozaki et al., 2016 give for Si 2p, which we take for the doublet's centre); N 1s at 405.52 eV in NH3 gas (as given by Jana and Herbert, 2023); C 1s at 290.84 eV in CH4 gas (as given by Wang and Chong, 2025); O 1s at 539.9 eV in H2O gas (as given by Ozaki et al., 2016); Al 2p3/2 at 72.7 eV from the Fermi level in aluminium (as given by Preobrajenski et al., 2021), with HSE06 made to match r²SCAN on AlCl3 gas instead. ", "known_errors": "Our lab check was on OH, water and small molecules on oxides, half of them on TiO₂. r²SCAN missed 14 measured shifts between two lines of one element in one sample by 0.30 eV on average, or 11% of their mean size (HSE06 by 0.31 eV and PBEsol by 0.29 eV), and by 1.1 at most, and had the right sign in 14 of the 14 of 0.2 eV or more. It missed 4 distances between lines of unlike elements by 0.34 eV on average, or 0.16% (HSE06 by 0.26 eV and PBEsol by 0.53 eV), and by 0.5 at most. That met our own marks. It had no case like this one, with such a species on this sort of substrate, so these values' errors may be larger. The scale of Al is set in a metallic crystal, and carries over to other materials less well. On such scales r²SCAN's binding energies of gases were off from measurements by -0.1 to +0.1 eV for Sn, -1.2 to -0.3 eV for Ti, -1.1 to -0.3 eV for Cr, +0.3 to +0.4 eV for Fe and +0.2 to +0.9 eV for Co (at most 0.3%), and no other element was tested. A distance between such a line and another element's has that error too, and shifts between like compounds should be surer. On the molecules by which we chose the PAW files, r²SCAN's shifts differed on average from those of all-electron PySCF, whose whole core relaxes, by 0.18 eV for Si (7%; 6 molecules; 0.11 eV in the final-state part alone), 0.04 eV for N (1%; 8 molecules; 0.02 eV in the final-state part alone), 0.05 eV for C (1%; 10 molecules; 0.03 eV in the final-state part alone), 0.03 eV for O (2%; 8 molecules; 0.05 eV in the final-state part alone) and 0.15 eV for Al (6%; 6 molecules; 0.09 eV in the final-state part alone). In tests on a few insulators and semiconductors, a line moved by 0.03 eV on average and 0.16 at most with the holes twice as far apart, at the same coverage (21 holes, in PBEsol); by 0.03 eV on average and 0.10 at most with a thicker slab (9 holes, in PBEsol); by 0.01 eV on average and 0.08 at most with a finer k-mesh (15 holes, in PBEsol); by 0.03 eV on average and 0.13 at most with a cutoff of 600 eV and exact projectors (9 holes, in r²SCAN). Between our thin slabs of one compound, the distance of the substrate's own lines from each other varies by up to about 0.4 eV (0.7 in SrTiO₃). No shift of a surface species from a free molecule was checked against measurements, and such a one also has the error of the face's vacuum level. The lines are for this coverage, and include the field of the species in the other cells. In three PBEsol tests outside metals, a quarter of the coverage moved a line by 0.14 to 0.37 eV, or 14 to 27% of the species' change to the vacuum level. A line also depends on its structure: bonds 0.02 Å shorter moved one molecule's Hf 4f by 0.22 eV.", "substrate": {"about": "Its own lines are of a hole on one atom near the clean slab's middle, which is only 3 Å under its outermost atoms, moved by their initial-state shifts to the mean of that element's atoms there.", "binding_energy_eV": {"Al 2p3/2": {"r²SCAN": 78.69, "HSE06": 78.57, "PBEsol": 78.47}, "O 1s": {"r²SCAN": 535.34, "HSE06": 535.24, "PBEsol": 535.46}}, "electronic_permittivity_in_the_slab's_middle_in_r²SCAN": 3.2, "change_of_the_vacuum_level_from_the_clean_face's_in_r²SCAN_eV": -0.26}, "lines": [{"line": "Si 2p3/2", "atom": "Si1", "which_is": "Si in C4H12NSi, bonded to 2 C and N, and to O of the surface", "atoms_like_it_with_itself": 1, "bond_lengths_ang": {"C": [1.86, 1.86], "N": [1.88], "surface O": [1.69]}, "height_over_the_clean_face's_outermost_heavy_atom_ang": 2.1, "binding_energy_eV": {"r²SCAN": 106.68, "HSE06": 106.72, "PBEsol": 106.59}, "shifts": [{"from": "free SiMe2(NMe2)2's Si bonded to 2 N and 2 C", "eV": {"r²SCAN": 0.74, "HSE06": 0.75, "PBEsol": 0.69}, "initial-state_part_in_r²SCAN_eV": 1.58, "final-state_part_in_r²SCAN_eV": -0.84}], "in_r²SCAN": {"bader_charge_without_and_with_the_hole_e": [2.92, 2.29], "species'_gain_of_bader_electrons_with_the_hole": 0.27, "correction_for_the_hole's_images_already_included_eV": 2.52}}, {"line": "N 1s", "atom": "N2", "which_is": "N in C4H12NSi, bonded to 2 C and Si, and to Al of the surface", "atoms_like_it_with_itself": 1, "bond_lengths_ang": {"C": [1.49, 1.49], "Si": [1.88], "surface Al": [1.92]}, "height_over_the_clean_face's_outermost_heavy_atom_ang": 2.1, "binding_energy_eV": {"r²SCAN": 404.63, "HSE06": 404.7, "PBEsol": 404.76}, "shifts": [{"from": "free SiMe2(NMe2)2's N bonded to 2 C and Si", "eV": {"r²SCAN": 0.98, "HSE06": 1.02, "PBEsol": 0.95}, "initial-state_part_in_r²SCAN_eV": 1.94, "final-state_part_in_r²SCAN_eV": -0.96}], "in_r²SCAN": {"bader_charge_without_and_with_the_hole_e": [-1.58, -1.37], "species'_gain_of_bader_electrons_with_the_hole": 0.14, "correction_for_the_hole's_images_already_included_eV": 2.52}}, {"line": "C 1s", "atom": "C3", "which_is": "C in C4H12NSi, bonded to 3 H and N", "atoms_like_it_with_itself": 2, "bond_lengths_ang": {"H": [1.09, 1.09, 1.09], "N": [1.49]}, "height_over_the_clean_face's_outermost_heavy_atom_ang": 2.7, "binding_energy_eV": {"r²SCAN": 290.91, "HSE06": 290.94, "PBEsol": 290.87}, "shifts": [{"from": "free SiMe2(NMe2)2's C bonded to 3 H and N", "eV": {"r²SCAN": -0.13, "HSE06": -0.11, "PBEsol": -0.14}, "initial-state_part_in_r²SCAN_eV": 0.78, "final-state_part_in_r²SCAN_eV": -0.91}], "in_r²SCAN": {"bader_charge_without_and_with_the_hole_e": [0.23, -0.8], "species'_gain_of_bader_electrons_with_the_hole": 0.1, "range_of_the_like_atoms'_initial-state_shifts_from_this_one_eV": [0.0, 0.13], "correction_for_the_hole's_images_already_included_eV": 2.54}}, {"line": "N 1s", "atom": "N4", "which_is": "N in C2H6N, bonded to 2 C, and to Al of the surface", "atoms_like_it_with_itself": 1, "bond_lengths_ang": {"C": [1.44, 1.45], "surface Al": [1.82]}, "height_over_the_clean_face's_outermost_heavy_atom_ang": 2.4, "binding_energy_eV": {"r²SCAN": 402.0, "HSE06": 402.01, "PBEsol": 402.21}, "shifts": [{"from": "free SiMe2(NMe2)2's N bonded to 2 C and Si", "eV": {"r²SCAN": -1.65, "HSE06": -1.67, "PBEsol": -1.61}, "initial-state_part_in_r²SCAN_eV": -0.8, "final-state_part_in_r²SCAN_eV": -0.85}], "in_r²SCAN": {"bader_charge_without_and_with_the_hole_e": [-1.48, -1.3], "species'_gain_of_bader_electrons_with_the_hole": 0.13, "correction_for_the_hole's_images_already_included_eV": 2.54}}, {"line": "C 1s", "atom": "C5", "which_is": "C in C4H12NSi, bonded to 3 H and Si", "atoms_like_it_with_itself": 2, "bond_lengths_ang": {"H": [1.09, 1.09, 1.09], "Si": [1.86]}, "height_over_the_clean_face's_outermost_heavy_atom_ang": 3.1, "binding_energy_eV": {"r²SCAN": 289.04, "HSE06": 289.06, "PBEsol": 289.08}, "shifts": [{"from": "free SiMe2(NMe2)2's C bonded to 3 H and Si", "eV": {"r²SCAN": -0.54, "HSE06": -0.53, "PBEsol": -0.55}, "initial-state_part_in_r²SCAN_eV": 0.33, "final-state_part_in_r²SCAN_eV": -0.87}], "in_r²SCAN": {"bader_charge_without_and_with_the_hole_e": [-0.73, -1.42], "species'_gain_of_bader_electrons_with_the_hole": 0.11, "range_of_the_like_atoms'_initial-state_shifts_from_this_one_eV": [0.0, 0.2], "correction_for_the_hole's_images_already_included_eV": 2.61}}, {"line": "C 1s", "atom": "C6", "which_is": "C in C2H6N, bonded to 3 H and N", "atoms_like_it_with_itself": 2, "bond_lengths_ang": {"H": [1.09, 1.1, 1.11], "N": [1.45]}, "height_over_the_clean_face's_outermost_heavy_atom_ang": 2.9, "binding_energy_eV": {"r²SCAN": 289.87, "HSE06": 289.88, "PBEsol": 289.88}, "shifts": [{"from": "free SiMe2(NMe2)2's C bonded to 3 H and N", "eV": {"r²SCAN": -1.17, "HSE06": -1.17, "PBEsol": -1.14}, "initial-state_part_in_r²SCAN_eV": -0.31, "final-state_part_in_r²SCAN_eV": -0.86}], "in_r²SCAN": {"bader_charge_without_and_with_the_hole_e": [0.36, -0.76], "species'_gain_of_bader_electrons_with_the_hole": 0.09, "correction_for_the_hole's_images_already_included_eV": 2.58}}, {"line": "O 1s", "atom": "O7", "which_is": "surface O bonded to 2 Al, and to Si of the species", "atoms_like_it_with_itself": 1, "bond_lengths_ang": {"Al": [1.91, 2.06], "species Si": [1.69]}, "height_over_the_clean_face's_outermost_heavy_atom_ang": 0.5, "binding_energy_eV": {"r²SCAN": 536.52, "HSE06": 536.43, "PBEsol": 536.56}, "shifts": [{"from": "the substrate's own line", "eV": {"r²SCAN": 1.18, "HSE06": 1.2, "PBEsol": 1.1}, "initial-state_part_in_r²SCAN_eV": 1.22, "final-state_part_in_r²SCAN_eV": -0.04}], "in_r²SCAN": {"bader_charge_without_and_with_the_hole_e": [-1.66, -0.96], "correction_for_the_hole's_images_already_included_eV": 2.37}}, {"line": "Al 2p3/2", "atom": "Al8", "which_is": "surface Al bonded to 3 O, and to N of the species", "atoms_like_it_with_itself": 2, "bond_lengths_ang": {"O": [1.72, 1.73, 1.91], "species N": [1.82]}, "height_over_the_clean_face's_outermost_heavy_atom_ang": 0.6, "binding_energy_eV": {"r²SCAN": 77.9, "HSE06": 77.82, "PBEsol": 77.8}, "shifts": [{"from": "the substrate's own line", "eV": {"r²SCAN": -0.8, "HSE06": -0.75, "PBEsol": -0.67}, "initial-state_part_in_r²SCAN_eV": -1.04, "final-state_part_in_r²SCAN_eV": 0.24}], "in_r²SCAN": {"bader_charge_without_and_with_the_hole_e": [2.46, 2.91], "range_of_the_like_atoms'_initial-state_shifts_from_this_one_eV": [0.0, 0.19], "correction_for_the_hole's_images_already_included_eV": 2.37}}, {"line": "Al 2p3/2", "atom": "Al9", "which_is": "surface Al bonded to 5 O", "atoms_like_it_with_itself": 1, "bond_lengths_ang": {"O": [1.81, 1.85, 1.86, 1.86, 1.88]}, "height_over_the_clean_face's_outermost_heavy_atom_ang": -1.5, "binding_energy_eV": {"r²SCAN": 78.88, "HSE06": 78.79, "PBEsol": 78.67}, "shifts": [{"from": "the substrate's own line", "eV": {"r²SCAN": 0.19, "HSE06": 0.21, "PBEsol": 0.2}, "initial-state_part_in_r²SCAN_eV": 0.08, "final-state_part_in_r²SCAN_eV": 0.11}], "in_r²SCAN": {"bader_charge_without_and_with_the_hole_e": [2.5, 2.95], "correction_for_the_hole's_images_already_included_eV": 2.19}}], "agreement_of_the_functionals": {"shifts_whose_sign_they_agree_on": 9, "shifts_whose_sign_they_disagree_on": 0, "their_mean_span": "0.06 eV, or 7% of the shifts' mean size"}, "clean_face's_top_atoms'_binding_energies_in_r²SCAN_eV": ["Al bonded to 3 O, 0.0 Å deep: 79.04", "O bonded to 3 Al, 0.1 Å deep: 535.48", "Al bonded to 6 O, 1.0 Å deep: 78.19", "Al bonded to 6 O, 1.3 Å deep: 78.65"], "structure": {"about": "In Å, with z along the outward normal. The atoms with lines are numbered, and the rest of the species and the slab's nearest atoms follow.", "cell_ang": [[12.576, 0.0, 0.0], [-6.288, 10.891, 0.0], [0.0, 0.0, 21.0]], "atoms": ["Si1 0.00 0.00 0.00", "N2 1.79 -0.58 0.04", "C3 2.76 0.41 0.61", "N4 -3.05 1.11 0.30", "C5 0.03 1.50 1.09", "C6 -3.21 2.44 0.83", "O7 -0.62 0.39 -1.52", "Al8 -2.46 0.93 -1.41", "Al9 -0.39 -1.40 -3.53", "H 0.67 1.35 1.96", "H 0.38 2.38 0.55", "H -0.98 1.69 1.44", "C -0.94 -1.42 0.74", "H -2.00 -1.32 0.54", "H -0.80 -1.44 1.82", "H -0.62 -2.38 0.33", "C -4.07 0.23 0.81", "H -3.10 2.47 1.93", "H -2.47 3.13 0.41", "H -4.21 2.87 0.60", "H -3.99 0.09 1.90", "H -4.03 -0.75 0.34", "H -5.09 0.62 0.62", "C 2.02 -1.89 0.70", "H 2.62 1.38 0.14", "H 3.77 0.07 0.38", "H 2.65 0.48 1.69", "H 1.71 -1.86 1.75", "H 3.08 -2.12 0.65", "H 1.48 -2.67 0.18", "O -2.47 2.44 -2.24", "O -3.44 -0.22 -2.26", "O -0.01 -2.94 -4.40", "O 0.71 -0.14 -4.31", "O -1.96 -0.84 -4.37", "O 0.95 -1.79 -2.31", "O -1.54 -2.17 -2.25", "Al 2.26 -0.76 -1.82", "Al 0.45 1.32 -3.01", "O 1.98 0.88 -2.25", "O 0.10 2.87 -2.18", "Al 1.41 -3.35 -3.08", "Al -3.08 -1.74 -3.07", "O -5.11 1.77 -2.19", "Al -1.31 -3.85 -2.12", "O 3.82 -1.34 -2.21", "O 4.57 1.28 -2.19", "O 2.90 -3.76 -2.17", "Al -3.98 2.86 -3.07", "O 2.96 3.31 -2.19", "O -0.91 1.75 -4.27", "O -2.80 -3.25 -4.34", "Al -4.87 0.29 -3.34", "O 2.49 -2.40 -4.37"]}, "run_times": ["the ground state of a slab in VASP, in PBEsol and then r²SCAN and then HSE06, with its answer to a field (167 atoms): 1,459 s on 16 vCPUs (AMD EPYC).", "a core hole of a slab in VASP, in PBEsol and then r²SCAN and then HSE06, 9 runs (167 atoms): 760 to 1,791 s each on 16 vCPUs (AMD EPYC, Intel Xeon)."]}